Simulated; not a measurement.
{"formula": "C5H11NO5", "space_group": "Cc", "property": "Bader charges", "method": {"name": "r²SCAN+rVV10, with Bader's analysis of the density", "program": "our DFT code", "known_error": "In our tests on over 100 crystals, our DFT code's and VASP's mean charges of an element differed by 0.01 e in the median, and by about 0.3 e at most, in perchlorates, where our DFT code's match a calculation with all the electrons."}, "notes": ["Sites are numbered by element in the order of the structure's list, and are given only where an element's atoms differ by 0.05 e or more.", "A Bader charge is not an oxidation state: in a salt it's usually smaller, and in an alloy it also counts how the atoms share the space.", "Our own script averages the atoms' charges, and gives any maximum of the density on a bond between two like atoms of a non-metal or metalloid to those atoms.", "The remaining notes are on the crystal's structure and ground state.", "In a crystal of molecules, the gap in r²SCAN+rVV10 was typically 35 to 45% narrower than by G₀W₀ in our tests."], "structure": {"cell": {"a": 9.204, "b": 10.553, "c": 7.815, "beta": 112.62}, "sites": [["C", "4a", 0, 0.035, 0], ["C", "4a", 0.0672, 0.2638, 0.0188], ["C", "4a", 0.0754, 0.3165, 0.2043], ["C", "4a", 0.1219, 0.3121, 0.7374], ["C", "4a", 0.16, 0.3463, 0.9374], ["H", "4a", 0.051, 0.0594, 0.5163], ["H", "4a", 0.1275, 0.4457, 0.9404], ["H", "4a", 0.1924, 0.1095, 0.9633], ["H", "4a", 0.2022, 0.117, 0.1805], ["H", "4a", 0.193, 0.323, 0.5374], ["H", "4a", 0.2864, 0.338, 1.0165], ["H", "4a", 0.3685, 0.0292, 0.4848], ["H", "4a", 0.3737, 0.056, 0.8237], ["H", "4a", 0.4172, 0.4507, 0.3582], ["H", "4a", 0.4406, 0.4521, 0.5952], ["H", "4a", 0.4442, 0.2392, 0.4236], ["O", "4a", 0.007, 0.2489, 0.647], ["O", "4a", 0.1725, 0.2667, 0.3489], ["O", "4a", 0.2233, 0.3562, 0.6706], ["O", "4a", 0.3006, 0.014, 0.8696], ["O", "4a", 0.4861, 0.0916, 0.6955], ["N", "4a", 0.1272, 0.1307, 0.0434]], "relaxed_in": "r²SCAN+rVV10", "starting_structure": "a measured one from the Crystallography Open Database"}, "values": {"mean_charges_e": {"C": 0.79, "H": 0.32, "O": -1.26, "N": -1.13}, "charges_of_unlike_sites_e": {"C1": 0.26, "C2": 0.28, "C3": 1.77, "C4": 1.69, "C5": -0.04, "H1": 0.11, "H2": 0.1, "H3": 0.51, "H4": 0.5, "H5": 0.66, "H6": 0.11, "H7": 0.63, "H8": 0.63, "H9": 0.06, "H10": 0.06, "H11": 0.11}, "mean_basin_volumes_Å3": {"C": 6.8, "H": 3.9, "O": 17.4, "N": 10.3}}, "ground_state": {"method": "r²SCAN+rVV10", "program": "our DFT code", "energy_above_hull_meV_per_atom": 112, "magnetic_order": "none"}, "run_times": {"this_property": ["Our DFT code, r²SCAN+rVV10 single point with Bader charges (44 atoms, 120 k-points): 27 s on 16 vCPUs (AMD EPYC)."]}}